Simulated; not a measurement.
{"material": "amorphous Hf₄₆La₃₉Zr₁₅ oxide", "family": "amorphous high-κ oxides", "design": {"base": "Hf", "second": "Zr", "second_percent": 15, "third": "La", "third_percent": 39, "fourth": null, "fourth_percent": 0, "nitrogen": 0}, "nominal_atomic_percent": {"Hf": 16.4, "La": 13.9, "O": 64.35, "Zr": 5.35}, "method": "The learned potential PET-MAD-S 1.6 cooled 6 melts of about 100 atoms (starting temperature 4400 to 4500 K) at 96 to 99 K/ps, with its pressure corrected to DFT's, to 45% of their starting temperature, and then to 300 K in a few ps. r²SCAN+rVV10 then relaxed each glass's atoms and volume at 0 K. Springs kept the hot anions from pairing. So fast a quench leaves more disorder than a real glass has, and the composition may really crystallise or unmix. VASP then calculated the cells in r²SCAN+rVV10 at one k-point, without spin. A cell counts as relaxed if no force is over 0.15 eV/Å. A learned potential proposes how the ions follow a strain or a field, and directions in which it slides are pinned. That can leave one cell's modulus a fifth too high. The moduli are Voigt's averages, an upper bound. Neighbours are counted within 1.32 times the cation's usual distance to its three nearest anions, and their means are over the cations. The mean bond length averages each kind of bond's median. The formation energy is from the elements' crystals and molecules, whose runs had their own cutoff and k-meshes, with no correction. The electrons' responses are plain r²SCAN's. The spectrum is of independent electrons on a finer mesh, with the empty bands raised by HSE06's shift. Tauc's line is fitted where α is 30,000 to 200,000 per cm, and no gap is given where it ends well below the cells' lowest transitions. The index is at 633 nm, from ε∞ in a finite field, with that spectrum's dispersion.", "check_against_measurements": {"summary": "Against measurements on dense films and bulk glasses of oxides and oxynitrides, this method's mean error, and its root-mean-square error in a change, were: density 1% low and 5% (45 cases); Young's modulus 18% low and 21% (29 cases); index 1% high and 3% (34 cases); dielectric constant κ 3% low and 37% (76 cases); Tauc gap 13% low and 23% (31 cases, and 1 with no value). Over amorphous materials of all sorts, they were 1% high and 2% for 50 bond lengths, and 1% high and 13% for 53 coordination numbers. No formation energy or thermal conductivity was compared.", "properties": {"density": {"bar": "met", "least_change_taken_as_resolved": "12%"}, "Young's modulus": {"bar": "missed, with an error in a change of 21% (23% among films), against a bar of 11% and 64% for predicting no change", "least_change_taken_as_resolved": "26%"}, "refractive index": {"bar": "missed, with an error in a change of 4.1% among films, against a bar of 3.5% and 19% for predicting no change", "least_change_taken_as_resolved": "7%"}, "dielectric constant κ": {"bar": "missed, with an error in a change of 37% (45% among films), against a bar of 15% and 90% for predicting no change", "least_change_taken_as_resolved": "57%"}, "Tauc gap": {"bar": "missed, with an error in a change of 23%, against a bar of 9% and 39% for predicting no change", "least_change_taken_as_resolved": "26%"}, "mean bond length": {"bar": "missed, with an error in a change of 2.7% among films, against a bar of 2% and 22% for predicting no change", "least_change_taken_as_resolved": "4%"}, "mean coordination number": {"bar": "missed, with an error in a change of 13% (15% among films), against a bar of 10% and 69% for predicting no change", "least_change_taken_as_resolved": "17%"}}}, "known_limit": "In the comparison with measurements, five of nine films with much La or Zr had a calculated κ of 1.6 to 1.8 times the measured one, though two of LaLuO₃ had a third too little. So a rise in κ that comes from adding either may not be real.", "density_g_per_cm3": {"mean": 7.526, "standard_error": 0.088, "cells": 6}, "youngs_modulus_gpa": {"mean": 115.842, "standard_error": 5.35, "cells": 6}, "refractive_index": {"mean": 2.088, "standard_error": 0.012, "cells": 4}, "static_dielectric_constant": {"mean": 22.993, "standard_error": 0.873, "cells": 4}, "tauc_gap_ev": {"mean": 5.329, "standard_error": 0.096, "cells": 4}, "mean_coordination": {"mean": 6.586, "standard_error": 0.08, "cells": 6}, "mean_bond_length_angstrom": {"mean": 2.275, "standard_error": 0.004, "cells": 6}, "formation_energy_ev_per_atom": {"mean": -3.76, "standard_error": 0.008, "cells": 6}, "reuss_lower_bound_on_youngs_modulus_gpa": 104.57, "neighbours": {"Hf": {"O": {"number": 6.081, "median_distance_angstrom": 2.089}}, "La": {"O": {"number": 7.321, "median_distance_angstrom": 2.507}}, "O": {"Hf": {"number": 1.552, "median_distance_angstrom": 2.089}, "La": {"number": 1.585, "median_distance_angstrom": 2.507}, "Zr": {"number": 0.513, "median_distance_angstrom": 2.12}}, "Zr": {"O": {"number": 6.219, "median_distance_angstrom": 2.12}}}, "spectrum": {"note": "Near and below the gap it includes the defect states that so fast a quench leaves.", "photon_energy_ev": [4.3, 4.8, 5.3, 5.8, 6.3, 6.8, 7.3, 7.8, 8.3], "epsilon_2": [0.0, 0.0, 0.04, 0.347, 1.332, 2.96, 4.405, 4.949, 5.142]}, "notes_on_the_results": {"remarks": ["HSE06's highest filled and lowest empty levels at Γ, which may be a defect's, lie 5.43, 5.07, 4.93, 5.41 eV apart in the cells. It puts the six levels on each side of the gap 1.13 eV further apart, on average, than r²SCAN does.", "Tauc's line is fitted to the cells' mean r²SCAN spectrum of independent electrons, raised by that much, where α is 30,000 to 200,000 cm⁻¹. α first reaches 10,000 cm⁻¹ at 5.50 eV and 100,000 cm⁻¹ at 6.10 eV.", "The cells' own indices are 2.064, 2.071, 2.112, 2.102, and those cells' mean density is 7.559 g/cm³."]}, "run_times": ["melt and quench on the learned potential PET-MAD-S 1.6 (with VASP's single points, to correct its pressure), 6 runs (98 to 101 atoms): 7,805 to 9,908 s each on 4 vCPUs (AMD EPYC).", "r²SCAN+rVV10 relaxation in VASP, 6 runs (98 to 101 atoms): 660 to 3,891 s each on 16 vCPUs (AMD EPYC).", "r²SCAN response to a field in VASP, 4 runs (98 to 101 atoms): 1,568 to 4,374 s each on 16 vCPUs (AMD EPYC, Intel Xeon).", "r²SCAN+rVV10 force constants in VASP, 4 runs (98 to 101 atoms): 1,112 to 2,209 s each on 16 vCPUs (AMD EPYC, Intel Xeon).", "r²SCAN+rVV10 elastic constants in VASP, 6 runs (98 to 101 atoms): 1,447 to 4,854 s each on 16 vCPUs (AMD EPYC, Intel Xeon).", "HSE06 levels in VASP, 4 runs (98 to 101 atoms): 325 to 510 s each on 16 vCPUs (AMD EPYC, Intel Xeon).", "r²SCAN optical spectrum in VASP, 4 runs (98 to 101 atoms): 1,186 to 1,533 s each on 16 vCPUs (AMD EPYC, Intel Xeon)."]}